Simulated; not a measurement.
{"formula": "Pd2RhTe6", "space_group": "C2/m", "property": "relaxed structure and formation energy", "method": {"name": "r²SCAN+rVV10", "program": "dft", "known_error": "On layered crystals in our tests, it missed measured formation enthalpies by 0.08 eV per atom and volumes by 1.9% on average. Its competing phases and elements may have used any of our builds. Put on one zero, their energies agreed within 0.13 meV per atom in nine of ten, but about one magnetic run in fifty ended in another state."}, "notes": ["The values with spin–orbit coupling rest on a further run, with no atom moved. All the others leave it out.", "The hull is built from a list of measured and predicted phases of these elements, in the same method. Most of those were relaxed by a learned potential and then loosely by DFT, which in a few left the potential's cell as it was.", "In our tests the cohesive energies of 22 transition metals missed by 0.4 eV per atom on average, and a compound carries its elements' errors in proportion.", "The states at the Fermi level are averaged over about 0.1 eV.", "A label such as Te1 counts that element's sites, in the structure's order.", "The formation energy is relative to fcc Pd (ferromagnetic in r²SCAN+rVV10, unlike the real metal; the moments lower that metal by about 10 meV per Pd atom), fcc Rh and trigonal Te."], "structure": {"cell": {"a": 11.583, "b": 4.062, "c": 11.966, "beta": 121.07}, "sites": [["Pd", "4i", 0.3324, 0, 0.6673], ["Rh", "2a", 0, 0, 0], ["Te", "4i", 0.1006, 0, 0.4361], ["Te", "4i", 0.2308, 0, 0.225], ["Te", "4i", 0.4373, 0, 0.1025]], "relaxed_in": "r²SCAN+rVV10", "before_relaxation": {"source": "a calculated one from the Alexandria database", "space_group": "C2/m", "cell": {"a": 11.869, "b": 4.137, "c": 11.611, "beta": 115.24}, "sites": [["Pd", "4i", 0.3342, 0, 0.668], ["Rh", "2a", 0, 0, 0], ["Te", "4i", 0.1152, 0, 0.4554], ["Te", "4i", 0.2153, 0, 0.2076], ["Te", "4i", 0.4494, 0, 0.1178]]}}, "values": {"formation_energy_eV_per_atom": -0.328, "energy_above_hull_meV_per_atom": 68, "cohesive_energy_eV_per_atom": 3.63, "band_gap_eV": 0.0, "states_at_fermi_level_per_eV_per_atom": 0.32, "unenhanced_sommerfeld_coefficient_mJ_per_K2_per_mol_of_atoms": 0.75, "density_g_per_cm3": 7.45, "volume_Å3_per_atom": 26.79, "magnetic_order": "none", "formation_energy_with_spin_orbit_eV_per_atom": -0.326, "band_gap_with_spin_orbit_eV": 0.0, "states_at_fermi_level_with_spin_orbit_per_eV_per_atom": 0.35, "dimensions_of_bonding": 2, "is_polar": false, "nearest_neighbours_Å": {"Rh–Te": 2.64, "Pd–Te": 2.67}, "neighbours": {"Pd": "6 Te at 2.67 to 2.70 Å [PdTe₆ octahedron, angles 82 to 98°]", "Rh": "6 Te (2 at 2.64 and 4 at 2.66 Å) [RhTe₆ octahedron, angles 80 to 100°]", "Te1": "3 Pd (1 at 2.68 and 2 at 2.69 Å)", "Te2": "1 Rh at 2.64 Å and 2 Pd at 2.70 Å", "Te3": "2 Rh at 2.66 Å and 1 Pd at 2.67 Å"}, "shortest_distances_of_other_pairs_Å": {"Pd–Rh": 3.97, "Pd–Pd": 3.99}, "lowest_mixture_of_other_formulas": [{"formula": "Pd3RhTe8", "space_group": "C2/m", "share_of_atoms": 0.889, "formation_energy_eV_per_atom": -0.383, "structure_is_from": "Alexandria"}, {"formula": "RhTe2", "space_group": "C2/m", "share_of_atoms": 0.111, "formation_energy_eV_per_atom": -0.479, "structure_is_by_analogy": true}], "energy_above_that_mixture_meV_per_atom": 65}, "notes_on_the_results": {"notes": ["DFT reaches this structure both by itself and after a learned potential has taken the relaxation's first steps. No distortion of lower symmetry was looked for, except any that an order of spins or orbitals brings, so the crystal may be unstable against one.", "Through its 6 Te, Pd shares edges with 4 Pd and 2 Rh. Through its 6 Te, Rh shares edges with 4 Pd and 2 Rh.", "The strongest bonds, judged by their lengths, form layers, and the shortest contact between those is Te–Te at 3.38 Å.", "The crystal lies 68 meV per atom above another structure of this formula, one built by analogy with a form of Pd₂AuTe₆, in space group P-31m. That structure has a formation energy of −0.396 eV per atom and 24.5 Å³ per atom, and is listed with 9 atoms in its primitive cell. On its own mesh of k-points, that structure's gap is zero in r²SCAN+rVV10.", "The RhTe₂ in the mixture lies 24 meV per atom below a measured form, which is in space group Pa-3 (COD 4124648).", "No lower state came from starting with parallel spins."]}, "run_times": {"relaxation_and_ground_state": ["The learned potential PET-MAD, first guess at the structure, which DFT may not use (9 atoms): 10 s on 4 vCPUs (Intel Xeon).", "r²SCAN+rVV10 single point, 4 runs (9 atoms): from 16 s (135 k-points, light settings) to 22 s (40 k-points, spin-polarised) on 4 vCPUs (Intel Xeon), summing to 76 s.", "r²SCAN+rVV10 single point, 4 runs (9 atoms, spin-polarised, light settings): from 8 s (135 k-points) to 19 s (162 k-points) on 16 vCPUs (Intel Xeon), summing to 57 s.", "r²SCAN+rVV10 relaxation, 6 runs (9 atoms): from 8 s (100 k-points, 6 steps) to 64 s (432 k-points, 9 steps) on 16 vCPUs, summing to 3.2 min.", "r²SCAN+rVV10 single point with band energies (9 atoms, 240 k-points, bands at 283 k-points): 34 s on 16 vCPUs (Intel Xeon).", "r²SCAN+rVV10 single point with density of states (9 atoms, 100 k-points, 800-point k-mesh for the density of states): 25 s on 16 vCPUs (Intel Xeon).", "r²SCAN+rVV10+SOC single point with density of states (9 atoms, 100 k-points, 800-point k-mesh for the density of states): 64 s on 16 vCPUs (Intel Xeon).", "Together these used 1.8 vCPU-hours."]}}